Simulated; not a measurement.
{"material": "amorphous Mg₂Pr₂O₅ on GaN", "family": "amorphous insulators on GaN and silicon carbide", "design": {"channel": "GaN", "host": "Pr", "guest": "Mg", "share": 0.5, "nitrogen": 0}, "what": "one cell of amorphous Mg₂Pr₂O₅", "formula": "Mg24Pr24O60", "method": "Quenched from the melt with the learned potential PET-MAD, which also gave the vibrations, and relaxed with its cell in r²SCAN (our DFT code). The gap with vibrations is from one snapshot, so its difference from the gap at rest is noisy. A gap is at Γ. It passes over one filled level for every 20 anions, and up to as many empty ones that are spread over fewer than ten atoms. The optical permittivity is from r²SCAN in VASP.", "check_against_measurements": {"summary": "Barriers for holes were compared with 18 photoemission values from three groups, mostly of simple oxides on GaN. A change of insulator within one group's values was 0.63 eV off, against 1.03 eV for predicting no change, but among the metal oxides alone it was hardly better than predicting no change. Barriers for electrons failed the same check (1.6 eV off, no better than no change), and oxynitrides, the interface's own dipole and the other properties are unchecked.", "properties": {"barrier for holes": {"bar": "missed, with an error in a change of 0.63 eV, where 0.5 was allowed and predicting no change gives 1.03", "least_change_taken_as_resolved": "0.65 eV"}}, "failed": {"barrier for electrons": "an error in a change of 1.63 eV, against a bar of 0.50 and 1.60 for predicting no change"}}, "known_limit": "Against 12 measured cases on GaN and SiC, ten of this method's conduction edges were within about 0.8 eV, as often high as low. MgO's was about 3 eV too low, and that of an oxide of Al and Ti 1.5 eV too high. So a change in the barrier for electrons between insulators was no better than predicting none. Where our DFT code holds a lanthanide's 4f shell in the core, it uses pslibrary's PAW files with an added f projector. That projector was set by agreement with VASP, so a repeat in VASP isn't wholly independent.", "caveats": ["The learned potential treated Pr as La. DFT has Pr with its 4f shell in the core, so the edges leave out any 4f levels.", "By our own rule, a cell is partly crystallised if its cations' strongest Bragg peak is over half a perfect crystal's. Glassy ones have 0.15 to 0.4 of it, and some lie between.", "The hybrid's gaps of these glasses can miss those of real films by about 2 eV either way. Silica's is 9.9 eV against a measured 8.9 (Afanas'ev and Stesmans, 2000), and MgO's barriers on GaN are 2.3 eV for holes and 0.1 for electrons, against a measured 1.2 and 2.8 (Supardan and colleagues, 2019)."], "quench_ps": 14.4, "partly_crystallised": false, "density_g_cm3": 5.064, "optical_permittivity_zz": 3.707, "gap_ev": {"r2scan": 3.558, "hse06": 4.496, "dielectric_dependent_pbe0": 5.395, "dielectric_dependent_pbe0_with_vibrations": 5.287}, "cations": {"Mg": {"anions_around": 4.208, "median_bond_angstrom": 1.983}, "Pr": {"anions_around": 6.292, "median_bond_angstrom": 2.443}}, "largest_force_left_ev_angstrom": 0.027, "structure_from_learned_potential": {"lattice_angstrom": [[11.785, 0.0, 0.0], [0.0, 11.785, 0.0], [0.0, 0.0, 11.785]], "sites_fractional": [["Pr", 0.9986, 0.1844, 0.4615], ["O", 0.7636, 0.4856, 0.2109], ["O", 0.9622, 0.6001, 0.7607], ["Pr", 0.459, 0.1564, 0.1089], ["Mg", 0.9777, 0.9991, 0.9269], ["Pr", 0.07, 0.7689, 0.8094], ["O", 0.1516, 0.9249, 0.2551], ["Mg", 0.9562, 0.2217, 0.0783], ["Mg", 0.0953, 0.4134, 0.356], ["O", 0.6428, 0.4721, 0.4344], ["Mg", 0.0672, 0.98, 0.6414], ["O", 0.4814, 0.7367, 0.3388], ["Pr", 0.6059, 0.3716, 0.8751], ["Mg", 0.4292, 0.878, 0.6995], ["Mg", 0.8521, 0.7813, 0.2912], ["Mg", 0.3735, 0.5854, 0.6749], ["Pr", 0.2354, 0.1082, 0.8885], ["Pr", 0.0185, 0.6614, 0.4585], ["Mg", 0.303, 0.045, 0.5653], ["O", 0.6843, 0.0432, 0.6311], ["O", 0.4023, 0.1727, 0.5162], ["O", 0.4758, 0.7209, 0.6828], ["O", 0.7323, 0.7098, 0.3783], ["Pr", 0.817, 0.1663, 0.7201], ["O", 0.2691, 0.2342, 0.0798], ["O", 0.5887, 0.6326, 0.1482], ["Mg", 0.3343, 0.3896, 0.8218], ["O", 0.1368, 0.5209, 0.2326], ["O", 0.3528, 0.0922, 0.2733], ["O", 0.3698, 0.5251, 0.1536], ["O", 0.6715, 0.5567, 0.6822], ["O", 0.0871, 0.9732, 0.8039], ["O", 0.4574, 0.7652, 0.9745], ["O", 0.0771, 0.818, 0.6012], ["Pr", 0.5084, 0.1232, 0.7342], ["O", 0.8924, 0.6265, 0.0511], ["Pr", 0.751, 0.028, 0.2082], ["O", 0.7086, 0.5232, 0.9394], ["O", 0.3603, 0.8889, 0.54], ["Mg", 0.0992, 0.9045, 0.4132], ["O", 0.2007, 0.7328, 0.9568], ["Pr", 0.799, 0.9125, 0.525], ["O", 0.9893, 0.3855, 0.0788], ["Pr", 0.5834, 0.6671, 0.5161], ["Mg", 0.3223, 0.2248, 0.3721], ["Pr", 0.1138, 0.4559, 0.6665], ["O", 0.6227, 0.1941, 0.2669], ["Pr", 0.5435, 0.4408, 0.2195], ["O", 0.7925, 0.2289, 0.4563], ["Mg", 0.8356, 0.7872, 0.0239], ["O", 0.4261, 0.5299, 0.8355], ["O", 0.1942, 0.4629, 0.8833], ["Mg", 0.3182, 0.8407, 0.0137], ["O", 0.3076, 0.769, 0.1685], ["O", 0.673, 0.9717, 0.3783], ["Pr", 0.7748, 0.4005, 0.5844], ["O", 0.758, 0.7918, 0.6756], ["O", 0.9263, 0.0503, 0.5981], ["O", 0.8054, 0.3569, 0.7913], ["O", 0.2034, 0.7553, 0.4101], ["O", 0.8256, 0.0242, 0.8618], ["O", 0.6503, 0.1857, 0.8493], ["Mg", 0.5657, 0.8925, 0.967], ["O", 0.8587, 0.5774, 0.5304], ["O", 0.9855, 0.851, 0.0], ["O", 0.5424, 0.3324, 0.0607], ["Pr", 0.6092, 0.1406, 0.4563], ["O", 0.9666, 0.6711, 0.2699], ["Mg", 0.627, 0.7512, 0.2565], ["Mg", 0.7197, 0.104, 0.9651], ["Mg", 0.7182, 0.9094, 0.7873], ["Pr", 0.3059, 0.5855, 0.3426], ["O", 0.9863, 0.3147, 0.6117], ["O", 0.7991, 0.1846, 0.0798], ["Mg", 0.4349, 0.672, 0.112], ["Pr", 0.1564, 0.1096, 0.1949], ["O", 0.1479, 0.5129, 0.4808], ["Mg", 0.7863, 0.5479, 0.3699], ["O", 0.3312, 0.0214, 0.7286], ["Mg", 0.2404, 0.7733, 0.5752], ["O", 0.4112, 0.5712, 0.5134], ["O", 0.5504, 0.9347, 0.8039], ["O", 0.9568, 0.1631, 0.2485], ["Mg", 0.28, 0.6133, 0.875], ["Pr", 0.3531, 0.8869, 0.3276], ["O", 0.3988, 0.3733, 0.3496], ["Mg", 0.9532, 0.52, 0.1903], ["O", 0.3056, 0.4169, 0.6632], ["O", 0.0598, 0.1185, 0.0066], ["Pr", 0.5893, 0.6681, 0.8369], ["O", 0.7073, 0.8063, 0.9237], ["O", 0.7581, 0.8315, 0.1691], ["Pr", 0.1024, 0.7615, 0.1454], ["O", 0.9401, 0.8731, 0.3921], ["Pr", 0.4583, 0.3788, 0.5365], ["O", 0.2314, 0.6657, 0.7142], ["O", 0.1484, 0.038, 0.5052], ["O", 0.3278, 0.0037, 0.0162], ["Mg", 0.8199, 0.6413, 0.6774], ["Pr", 0.9035, 0.4783, 0.9125], ["Mg", 0.7318, 0.5868, 0.0879], ["O", 0.1608, 0.2604, 0.3512], ["O", 0.6105, 0.0216, 0.0618], ["O", 0.3971, 0.2427, 0.8503], ["Pr", 0.2099, 0.4164, 0.0821], ["O", 0.609, 0.2839, 0.6282], ["O", 0.9313, 0.4338, 0.3486], ["Pr", 0.8025, 0.2997, 0.2624]]}, "structure_after_r2scan": {"lattice_angstrom": [[11.552, -0.07, -0.133], [-0.07, 11.919, -0.149], [-0.133, -0.149, 11.731]], "sites_fractional": [["Pr", 0.9959, 0.1856, 0.463], ["O", 0.7639, 0.4822, 0.2095], ["O", 0.9626, 0.605, 0.7655], ["Pr", 0.4666, 0.1536, 0.1216], ["Mg", 0.9776, 0.9984, 0.9263], ["Pr", 0.0724, 0.7731, 0.8102], ["O", 0.1484, 0.9238, 0.2466], ["Mg", 0.9559, 0.222, 0.0736], ["Mg", 0.0984, 0.4131, 0.3598], ["O", 0.6431, 0.4706, 0.4311], ["Mg", 0.0666, 0.9816, 0.6418], ["O", 0.4803, 0.7371, 0.3436], ["Pr", 0.6016, 0.3677, 0.8842], ["Mg", 0.4318, 0.8821, 0.7001], ["Mg", 0.8549, 0.7772, 0.2903], ["Mg", 0.3712, 0.5865, 0.6697], ["Pr", 0.2417, 0.105, 0.8965], ["Pr", 0.0184, 0.6723, 0.4646], ["Mg", 0.3013, 0.0466, 0.5651], ["O", 0.6732, 0.044, 0.6241], ["O", 0.4051, 0.1734, 0.524], ["O", 0.4732, 0.7246, 0.6818], ["O", 0.7373, 0.7095, 0.3825], ["Pr", 0.8087, 0.1661, 0.7204], ["O", 0.2721, 0.2296, 0.0843], ["O", 0.5913, 0.6356, 0.1531], ["Mg", 0.3291, 0.3913, 0.8141], ["O", 0.138, 0.5125, 0.2309], ["O", 0.3571, 0.0873, 0.2819], ["O", 0.3697, 0.5253, 0.1544], ["O", 0.6699, 0.5575, 0.6774], ["O", 0.0898, 0.9753, 0.8062], ["O", 0.453, 0.7584, 0.9699], ["O", 0.0779, 0.8194, 0.6044], ["Pr", 0.5035, 0.1286, 0.7287], ["O", 0.8977, 0.6296, 0.0558], ["Pr", 0.7565, 0.0246, 0.2097], ["O", 0.7077, 0.5272, 0.9385], ["O", 0.3627, 0.8945, 0.5383], ["Mg", 0.0979, 0.9094, 0.4045], ["O", 0.1973, 0.7293, 0.9591], ["Pr", 0.7922, 0.9151, 0.5217], ["O", 0.9911, 0.3835, 0.0718], ["Pr", 0.5874, 0.6664, 0.5183], ["Mg", 0.3233, 0.2205, 0.3782], ["Pr", 0.1095, 0.4691, 0.6629], ["O", 0.6237, 0.1822, 0.2638], ["Pr", 0.5439, 0.4479, 0.2249], ["O", 0.7899, 0.2288, 0.4543], ["Mg", 0.8332, 0.7858, 0.0214], ["O", 0.4293, 0.5272, 0.8346], ["O", 0.1916, 0.4649, 0.8825], ["Mg", 0.3171, 0.8385, 0.018], ["O", 0.3073, 0.7639, 0.1702], ["O", 0.6642, 0.9654, 0.3732], ["Pr", 0.7805, 0.3987, 0.5849], ["O", 0.7531, 0.7917, 0.6655], ["O", 0.9232, 0.0524, 0.5982], ["O", 0.8082, 0.3575, 0.7907], ["O", 0.2036, 0.7624, 0.4082], ["O", 0.8239, 0.0253, 0.8578], ["O", 0.6483, 0.1864, 0.8515], ["Mg", 0.5591, 0.8924, 0.9636], ["O", 0.8663, 0.5726, 0.5339], ["O", 0.9847, 0.8511, 0.9961], ["O", 0.5506, 0.3302, 0.0696], ["Pr", 0.6046, 0.1385, 0.4527], ["O", 0.9702, 0.667, 0.2749], ["Mg", 0.6269, 0.7578, 0.2627], ["Mg", 0.7151, 0.0993, 0.9642], ["Mg", 0.7142, 0.908, 0.7841], ["Pr", 0.3022, 0.5966, 0.3403], ["O", 0.9857, 0.3213, 0.6102], ["O", 0.7976, 0.1821, 0.0807], ["Mg", 0.4355, 0.6692, 0.1101], ["Pr", 0.1549, 0.1101, 0.1991], ["O", 0.1482, 0.5266, 0.479], ["Mg", 0.7906, 0.5447, 0.3713], ["O", 0.327, 0.0228, 0.7285], ["Mg", 0.2442, 0.778, 0.5763], ["O", 0.4125, 0.5702, 0.5086], ["O", 0.5493, 0.9458, 0.8055], ["O", 0.9524, 0.1571, 0.2517], ["Mg", 0.2832, 0.6149, 0.8765], ["Pr", 0.3533, 0.8879, 0.3287], ["O", 0.4106, 0.3576, 0.3472], ["Mg", 0.9571, 0.5135, 0.1941], ["O", 0.3034, 0.4212, 0.6557], ["O", 0.0625, 0.1169, 0.0107], ["Pr", 0.5891, 0.662, 0.8359], ["O", 0.7045, 0.8065, 0.9177], ["O", 0.7616, 0.8306, 0.1687], ["Pr", 0.097, 0.7566, 0.1402], ["O", 0.9364, 0.8784, 0.3914], ["Pr", 0.464, 0.383, 0.5343], ["O", 0.2304, 0.6676, 0.7151], ["O", 0.145, 0.0397, 0.5022], ["O", 0.3404, 0.9985, 0.0179], ["Mg", 0.82, 0.6434, 0.6764], ["Pr", 0.9065, 0.4831, 0.9126], ["Mg", 0.734, 0.5864, 0.0915], ["O", 0.1601, 0.2583, 0.3561], ["O", 0.6108, 0.0169, 0.0644], ["O", 0.3946, 0.2496, 0.8482], ["Pr", 0.213, 0.4115, 0.0789], ["O", 0.612, 0.2829, 0.6281], ["O", 0.9315, 0.4244, 0.3486], ["Pr", 0.7966, 0.2956, 0.258]]}, "run_times": ["r²SCAN and HSE06 on the channel's crystal in our DFT code (4 atoms): 11 s on 16 vCPUs (Intel Xeon).", "melt, quench and vibrations of the glass with PET-MAD, 6 runs (108 atoms): 841 to 1,004 s each on 4 vCPUs (Intel Xeon).", "r²SCAN relaxation of the glass in our DFT code, 6 runs (108 atoms): 137 to 1,464 s each on 16 vCPUs (AMD EPYC, Intel Xeon).", "levels of the glass in our DFT code, once with HSE06 and twice with dielectric-dependent PBE0, 6 runs (108 atoms): 282 to 1,010 s each on 16 vCPUs (AMD EPYC, Intel Xeon).", "melt and quench of the insulator on the channel with PET-MAD, 10 runs (285 atoms): 1,352 to 2,229 s each on 16 vCPUs (AMD EPYC).", "r²SCAN relaxation of the stack in our DFT code, 10 runs (375 atoms): 516 to 1,928 s each on 16 vCPUs (AMD EPYC, Intel Xeon)."]}